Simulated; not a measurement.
{"fragment": "SiCl3CH3", "formula": "SiCH3Cl3", "face": "TaSi₂(10-12)", "about": "Part of a network of reactions for the thermal atomic layer deposition of TaSi2 on itself. The slab was cut from the crystal at rev-vdW-DF2's lattice (a = 4.800, c = 6.586 Å), and is 7.6 Å thick, with its lowest 52% of atoms held and Si outermost. In rev-vdW-DF2 it had the lowest surface energy of 24 endings of 6 low-index faces that aren't polar, each in its smallest cell, at chemical potentials midway between those of the film's equilibria with its two neighbouring solids. In rev-vdW-DF2's tests of this slab with Cl, CO and an adatom, a finer k-mesh than the energies' moved an energy of adsorption by up to 0.009 eV (0.6%), a wider cell (where the site was the same) by 0.01 eV (0.7%), and more held layers by 0.06 eV (3.8%), where the percentages are of those energies' mean size.", "method": "Plane-wave PAW DFT. rev-vdW-DF2 made the structures and vibrations, from starts that learned potentials proposed, and r²SCAN+rVV10, optB88-vdW and RPBE are single points on those structures. optB88-vdW is close kin to rev-vdW-DF2, so their agreement shows little, and RPBE has no dispersion, so it binds large fragments too weakly. A star marks what is adsorbed. Each fragment is alone in its cell on a clean face, where a film that grows is crowded and rough. Energies are electronic, with no zero-point energy unless they say so. The slab is Ta27Si60, with its lowest 45 atoms held, in a cell of 1.53 nm² by 27.5 Å, with a dipole correction. Its k-mesh is 2×2 shifted for structures and 3×3 shifted for energies, which are extrapolated from a Gaussian smearing of 0.2 eV. Each energy had a search for lower electronic states. rev-vdW-DF2's also tested for a magnet, and the other methods have spin only where it found one. Free molecules and solids were relaxed in rev-vdW-DF2 too, in cells and meshes of their own, and each method has one cutoff for them and the slab. Atoms count as bonded within 1.22 times the sum of their covalent radii plus 0.1 Å, and hollows of different stacking aren't told apart. Wavenumbers are with the slab held still, so by the reduced mass the stretch of a bond to one of its atoms is too low, by up to about half where that atom is much the lighter.", "search": "The learned potential PET-MAD relaxed 112 starts, which were made by bringing the free molecule down onto the face, so a form that lies behind a barrier isn't among them. It then tried 96 changes to the lowest. Another learned potential relaxed 144 more starts. DFT relaxed 5 of the proposed structures.", "known_errors": ["Against 9 binding energies of H, O and small molecules on Ru, Rh and Ir, derived from measurements, the mean absolute error was 0.33 eV (29% of the mean size) in rev-vdW-DF2, 0.49 (43%) in r²SCAN+rVV10, 0.33 (29%) in optB88-vdW and 0.29 (25%) in RPBE. In rev-vdW-DF2, all of them were too strong. RPBE's error is mostly that of NH₃ and two alkanes, which it binds too weakly or not at all. In rev-vdW-DF2, 7 differences between them of over 0.2 eV (0.61 on average) were 25% off, and 100% had the right sign. So rev-vdW-DF2 missed our pass mark (0.2 eV and 25%, with differences under 50% off and 85% right in sign). Trends between faces are barely tested. No measured case had a halogen, a precursor or a large ligand, or was on Mo or a compound.", "A random 75 early fragments were searched again, about three times as hard and from another seed. In rev-vdW-DF2 that found a state over 0.1 eV lower (3% of a mean formation energy) in 6 of them, by at most 0.8 eV. The larger ones among them had had about 50 to 65 starts on PET-MAD, where later ones have 112."], "adsorption_energy_eV": {"reaction": "SiCl3CH3(g) → SiCl3CH3*", "rev-vdW-DF2": -0.43, "r²SCAN+rVV10": -0.44, "optB88-vdW": -0.54, "RPBE": 0.21, "range": "0.75 eV, 185% of their mean size (0.11 eV without RPBE)", "signs": "differ, but only by RPBE's"}, "formation_energy_eV": {"reaction": "CH4(g) + SiH4(g) + 3 HCl(g) → SiCl3CH3* + 4 H2(g)", "rev-vdW-DF2": -2.81, "r²SCAN+rVV10": -2.93, "optB88-vdW": -3.0, "RPBE": -1.75, "range": "1.25 eV, 48% of their mean size (0.19 eV without RPBE)", "signs": "agree"}, "desorption": {"about": "Whole, by detailed balance with an ideal gas, assuming that every collision sticks with no barrier, on 15 sites a nm². It may react sooner. The adsorbate's atoms vibrate harmonically on a rigid slab, with imaginary modes and those under 50 cm⁻¹ raised to that, which understates the entropy of what is loosely bound.", "°C": [200, 300, 400], "rev-vdW-DF2_zero_point_change_on_adsorbing_eV": 0.01, "free_energy_of_adsorption_at_10_Pa_eV": {"rev-vdW-DF2": [0.78, 1.02, 1.25], "r²SCAN+rVV10": [0.78, 1.01, 1.25], "optB88-vdW": [0.67, 0.91, 1.14]}, "log10_rate_constant_per_s": {"rev-vdW-DF2": [12.1, 12.7, 13.1], "r²SCAN+rVV10": [12.1, 12.7, 13.1], "optB88-vdW": [10.9, 11.7, 12.3], "range": [1.2, 1.0, 0.8]}, "unbound_at_this_structure_or_too_weakly_bound_for_a_rate_in": ["RPBE"]}, "in_rev-vdW-DF2": {"bonded": "no bond to the slab", "bonds_to_the_slab_Å": "none, and the nearest contact is 3.28 Å", "own_bonds_Å": {"C1–H2": 1.1, "C1–H3": 1.1, "C1–H4": 1.1, "C1–Si5": 1.85, "Si5–Cl6": 2.06, "Si5–Cl7": 2.05, "Si5–Cl8": 2.06}, "bader_charge_e": -0.05, "bader_charges_e": {"C1": -0.76, "H2": 0.04, "H3": 0.04, "H4": 0.04, "Si5": 2.82, "Cl6": -0.75, "Cl7": -0.73, "Cl8": -0.75}, "work_function_eV": {"clean": 4.94, "with_it": 4.97}, "largest_move_of_a_slab_atom_Å": 0.02, "wavenumbers_cm-1": "12 18 22 34 36 41 149 152 174 209 211 221 423 536 554 738 791 794 1245 1392 1394 2943 3019 3033", "poses_and_their_eV_above_it_on_the_structures_mesh": [["no bond to the slab", 0.0], ["no bond to the slab", 0.02]], "structure_Å": "C1 0.00 0.00 3.02; H2 -0.02 -0.03 1.92; H3 0.91 -0.50 3.36; H4 -0.88 -0.54 3.41; Si5 -0.03 1.75 3.61; Cl6 -1.73 2.71 2.97; Cl7 0.03 1.84 5.66; Cl8 1.59 2.80 2.88"}, "run_times": ["a search for a fragment's poses with the learned potential PET-MAD (95 atoms): 654 s on 16 vCPUs (AMD EPYC).", "relaxations with a learned potential, and not DFT (95 atoms): 19 s on one shared H100.", "rev-vdW-DF2 relaxation of a slab, 6 runs (87 to 95 atoms): 36 to 1,557 s each on 16 vCPUs (AMD EPYC, Intel Xeon).", "rev-vdW-DF2 single point on a slab, with a search for lower electronic states, 3 runs (87 to 95 atoms): 43 to 578 s each on 16 vCPUs (AMD EPYC).", "r²SCAN+rVV10 single point on a slab, with a search for lower electronic states, 2 runs (87 to 95 atoms): 309 to 421 s each on 16 vCPUs (AMD EPYC, Intel Xeon).", "optB88-vdW single point on a slab, with a search for lower electronic states, 2 runs (87 to 95 atoms): 106 to 112 s each on 16 vCPUs (AMD EPYC).", "RPBE single point on a slab, with a search for lower electronic states, 2 runs (87 to 95 atoms): 67 s each on 16 vCPUs (AMD EPYC).", "rev-vdW-DF2 force constants of an adsorbate by finite differences in the DFT code, 2 runs (95 atoms): 567 to 1,130 s each on 16 vCPUs (AMD EPYC, Intel Xeon)."]}